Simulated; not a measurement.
{"formula": "TaB2", "space_group": "P6/mmm", "property": "shifts of the vibrations at Γ with pressure", "method": {"name": "harmonic modes at Γ, from force constants by perturbation theory in r²SCAN, in cells with 2% less and more volume, with the shape and atoms relaxed", "program": "The DFT code, with our own scripts for the modes and their slopes", "known_error": "In our only test on a metal, Sb, the slope was nearly twice the measured one, while in 14 insulators without moments, half of 62 measured slopes, all under 10 cm⁻¹ per GPa, were met within 0.4."}, "notes": ["A Grüneisen parameter is −d ln ν/d ln V, and a slope is that times the frequency over the bulk modulus, both at zero pressure and 0 K.", "In our tests, two codes' Grüneisen parameters differed by up to 0.15 for lines above 170 cm⁻¹, and mostly by up to 0.4 for those from 90 to 150, and none under 90 was compared.", "The k-points can move a metal's low modes far: in our tests a denser mesh raised one by half in one metal, and made a large imaginary one real in another.", "The values leave out spin–orbit coupling."], "caution": "Some of these results are doubtful; see the notes after them.", "values": {"highest_mode_slope_cm-1_per_GPa": 3.7, "highest_mode_gruneisen_parameter": 1.43, "least_gruneisen_parameter_of_modes_from_50_cm-1": 1.43, "modes": [{"frequency_cm-1": 406, "symmetry": "E1u", "allowed_in": "infrared", "gruneisen_parameter": 1.82, "slope_cm-1_per_GPa": 2.3, "kinetic_energy_and_motion": "B 89%"}, {"frequency_cm-1": 476, "symmetry": "A2u", "allowed_in": "infrared", "gruneisen_parameter": 2.08, "slope_cm-1_per_GPa": 3.1, "kinetic_energy_and_motion": "B 89%"}, {"frequency_cm-1": 542, "symmetry": "B1g", "allowed_in": "neither Raman nor infrared", "gruneisen_parameter": 1.48, "slope_cm-1_per_GPa": 2.5, "kinetic_energy_and_motion": "B 100%"}, {"frequency_cm-1": 808, "symmetry": "E2g", "allowed_in": "Raman", "gruneisen_parameter": 1.43, "slope_cm-1_per_GPa": 3.7, "kinetic_energy_and_motion": "B 100%; stretches B–B"}], "bulk_modulus_GPa": 315, "percent_change_of_axes_for_1_percent_of_volume": {"a": 0.29, "c": 0.41}}, "measured": ["Measured: bulk modulus 336.3 GPa (AlB2-type hexagonal, powder, equation of state from high-pressure X-ray diffraction)."], "structure": {"cell": {"a": 3.09, "c": 3.306}, "sites": [["Ta", "1a", 0, 0, 0], ["B", "2d", "1/3", "2/3", 0.5]], "relaxed_in": "r²SCAN", "starting_structure": "a measured one from the Crystallography Open Database"}, "ground_state": {"method": "r²SCAN", "program": "dft", "energy_above_hull_meV_per_atom": 64, "magnetic_order": "none"}, "notes_on_the_results": {"notes": ["If it's really a metal, free electrons largely hide the infrared lines.", "A separate calculation of its harmonic spectrum, by frozen waves, found no imaginary mode at its own wavevectors."]}, "run_times": {"this_property": ["r²SCAN relaxation in a fixed cell, 5 runs (3 atoms, 8,820 k-points, 1 step): 10 to 12 s each on 4 vCPUs (Intel Xeon), summing to 57 s.", "r²SCAN DFPT Γ-point phonons with their ground state, 3 runs (3 atoms, 8,820 k-points): 29 to 43 s each on 16 vCPUs, summing to 1.8 min.", "Together these used 32 vCPU-minutes."]}}